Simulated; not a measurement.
{"material": "HfO2 with Si on 6.25% of the cation sites, as a (111) film at +2% biaxial strain", "wanted": "its permittivity, stiffness and piezoelectric constants", "series": ["Fluorite oxides with 2 Si on cation sites, in a cell of 32 formula units, as a (111) film at +2% strain: the host changes", "HfO2 with 2 Si on cation sites, in a cell of 32 formula units, as a (111) film: the strain changes", "HfO2 with 2 X on cation sites, in a cell of 32 formula units, as a (111) film at +2% strain: the element X changes", "HfO2 with n Si on cation sites, in a cell of 32 formula units, as a (111) film at +2% strain: the number n changes"], "method": "Plane-wave PAW DFT in our DFT code, at 0 K, in a neutral periodic cell of 32 formula units, Hf30Si2O64, with a smooth cutoff centred at 570 eV (510 in HSE06). Structures were searched with the learned potential PET-MAD, and relaxed on the forces of r²SCAN+rVV10. The cations are in one fixed quasi-random arrangement. The search for the tetragonal phase leans against forms in which Hf and Zr lose their eighth bond, so such a form can lie lower. The film is a bulk cell with no surfaces, whose plane is held at this strain from the same composition's stress-free polar phase (positive is tensile). It can stretch and shear out of that plane. The other phases are clamped to that plane, each in the lowest of the orientations that fit it best. One that wasn't found may last in an orientation that fits less well. Values in r²SCAN, PBEsol and LDA are each relaxed again in that functional, on its own lattice. Gaps are between the last filled and the first empty level on four k-points that include Γ, after a search for lower electronic states, and HSE06's are on the r²SCAN+rVV10 structures. Optical permittivities and Born charges are by perturbation theory, on k-points that our DFT code refines. The ions' harmonic response, the stiffness and the Berry phases are by finite differences on the k-point (¼, ¼, ¼).", "definitions": "Permittivities are relative and at fixed strain, stiffnesses are at fixed field, and piezoelectric constants are the proper ones. All are those of one domain, with no part from moving walls, hopping defects or a change of phase. Axes 1, 2 and 3 are x, y and z, which lie along or near each cell's a, b and c. In the polar phase a is the long axis, and c points along the polarisation as counted from the fluorite structure. The tetragonal phase has a cell like the fluorite's, and its fourfold axis is that of its largest shift, which is usually a. d33f is along the normal of the film, with the plane across it clamped. A mean is a third of the trace. Stiffnesses are the slopes of the stress in the strained state, and C13 is that of σ3. The effective polar frequency is that at which one vibration with all the Born charges' strength would give the ions' part of the permittivity. The shifts are means along axis 3, for a field or a strain along it, and linearity is tested only there. Coordinations are Hoppe's effective ones.", "known_errors": ["Mean errors of r²SCAN+rVV10 against measurements at room temperature, with marks that were set beforehand: monoclinic and polar fluorites' static permittivity, 17% on 4 values (mark 25%); bulk yttria-stabilised zirconia's static permittivity, 21% on 4 values (mark 20%) and 44% on 1 change with doping, which misses; doped tetragonal and cubic films' static permittivity, 41% on 6 values (mark 25%), which misses; yttria-stabilised zirconia's optical permittivity, 9% on 1 value (mark 10%).", "For HfO2 and its alloys alone, the sizes were off by these amounts: static permittivity −31 to +145% (8 values).", "For ZrO2 and its alloys alone, the sizes were off by these amounts: static permittivity −11 to +27% (6 values); optical permittivity +9% (1 value).", "Laboratories differ by up to about half on these permittivities. Stiffnesses, piezoelectric constants, strained films and uncompensated vacancies weren't checked against measurements.", "Against denser k-meshes, in one or two doped cells, the semilocal permittivities, stiffnesses and e33 moved by 0.2% at most, and the shears' e by under 2%, but the one k-point splits tetragonal HfO2's two equal principal values by up to 6%.", "In 16 polar cells VASP, along our DFT code's patterns of shifts, differed on average by 2.9% in the ions' part of ε33, 3.7% in e33 and 0.6% in C33.", "In 3 doped hafnias, the standard deviation between two or three quasi-random arrangements was 0 to 2% in the monoclinic phase's mean static permittivity, 1 to 5% in the polar one's, 18 to 39% in the tetragonal one's and 7 to 43% in e33.", "In 5 doped zirconias, the standard deviation between two or three quasi-random arrangements was 0 to 1% in the monoclinic phase's mean static permittivity, 1 to 10% in the polar one's, 2 to 7% in the tetragonal one's and 3 to 32% in e33."], "doubts": ["Some of these results are doubtful; see the notes after them."], "phases": {"polar orthorhombic (Pca2₁)": {"mean_static_permittivity": {"r²SCAN+rVV10": 26.9, "PBEsol": 28.7, "LDA": 26.4}, "static_permittivity_normal_to_the_film": {"r²SCAN+rVV10": 25.3, "PBEsol": 27.1, "LDA": 26.0}, "static_permittivity_11_22_33": {"r²SCAN+rVV10": [19.1, 30.8, 30.7], "PBEsol": [20.1, 32.0, 33.9], "LDA": [19.7, 29.8, 29.9]}, "mean_optical_permittivity": {"r²SCAN+rVV10": 4.61, "PBEsol": 5.01, "LDA": 5.05}, "e33_C_per_m2": {"r²SCAN+rVV10": -2.27, "PBEsol": -2.5, "LDA": -2.29}, "e31_C_per_m2": {"r²SCAN+rVV10": -3.04, "PBEsol": -3.2, "LDA": -3.24}, "e32_C_per_m2": {"r²SCAN+rVV10": -1.82, "PBEsol": -2.27, "LDA": -2.02}, "e15_C_per_m2": {"r²SCAN+rVV10": -0.38, "PBEsol": -0.34, "LDA": -0.71}, "e24_C_per_m2": {"r²SCAN+rVV10": 0.78, "PBEsol": 0.79, "LDA": 0.88}, "d33f_pm_per_V": {"r²SCAN+rVV10": -0.27, "PBEsol": 0.98, "LDA": -0.12}, "C11_C22_C33_GPa": {"r²SCAN+rVV10": [227, 350, 354], "PBEsol": [225, 337, 339], "LDA": [254, 371, 372]}, "C23_C13_C12_GPa": {"r²SCAN+rVV10": [114, 47, 89], "PBEsol": [111, 51, 90], "LDA": [128, 67, 99]}, "C44_C55_C66_GPa": {"r²SCAN+rVV10": [81, 3, 75], "PBEsol": [75, -20, 79], "LDA": [82, 10, 89]}, "gap_eV": {"r²SCAN+rVV10": 4.86, "PBEsol": 4.26, "LDA": 4.21, "HSE06": 6.03}, "lattice_constants_A": {"r²SCAN+rVV10": [5.316, 5.035, 5.029], "PBEsol": [5.309, 5.036, 5.023], "LDA": [5.256, 4.979, 4.987]}, "no_value": {"r²SCAN": "It distorted past our own limits for counting it as that phase, or changed its variant. It ended 0.28 Å rms from the pure polar phase, with 3 atoms over 0.7 Å from its sites, and 42% of the way to the Pbcn phase."}, "what_explains_them_in_r²SCAN+rVV10": {"angles_deg": [91.6, 91.6, 91.3], "volume_per_cation_site_A3": 33.62, "density_g_per_cm3": 9.933, "by_element": {"Si": {"coordination": 5.0, "bond_A": 1.784, "bader_charge_e": 3.3, "mean_born_charge_e": 4.33, "shift_against_O_pm_per_MV_per_cm": 0.64, "shift_against_O_pm_per_percent_of_strain": 0.48}, "Hf": {"coordination": 6.3, "bond_A": 2.116, "bader_charge_e": 2.73, "mean_born_charge_e": 5.19, "shift_against_O_pm_per_MV_per_cm": 1.16, "shift_against_O_pm_per_percent_of_strain": -1.57}, "O": {"coordination": 3.0, "bond_A": 2.079, "bader_charge_e": -1.38, "mean_born_charge_e": -2.57}}, "mean_stress_in_the_plane_GPa": 4.0, "anions'_mean_polar_shift_A": 0.18, "effective_polar_frequency_per_cm": 266, "ions'_part_of_the_permittivity_33": {"linear": 26.1, "between fields of ±1 MV/cm": 26.3}, "with_the_ions_clamped": {"e33_C_per_m2": 0.43, "C33_GPa": 455}, "ions'_part_of_e33_C_per_m2": {"linear": -2.7, "between strains of ±0.5%": -2.72}}}, "tetragonal (P4₂/nmc)": {"orientation": "It has its fourfold axis at about 55° to the film's normal.", "mean_static_permittivity": {"r²SCAN+rVV10": 27.0, "r²SCAN": 27.6, "PBEsol": 28.5, "LDA": 27.4}, "static_permittivity_normal_to_the_film": {"r²SCAN+rVV10": 26.8, "r²SCAN": 27.8, "PBEsol": 27.9, "LDA": 25.6}, "static_permittivity's_principal_values": {"r²SCAN+rVV10": [20.5, 29.0, 31.6], "r²SCAN": [20.8, 29.9, 32.2], "PBEsol": [21.8, 30.4, 33.3], "LDA": [21.2, 28.3, 32.7]}, "mean_optical_permittivity": {"r²SCAN+rVV10": 4.61, "r²SCAN": 4.58, "PBEsol": 5.0, "LDA": 5.02}, "gap_eV": {"r²SCAN+rVV10": 4.99, "r²SCAN": 5.0, "PBEsol": 4.43, "LDA": 4.4, "HSE06": 6.19}, "lattice_constants_A": {"r²SCAN+rVV10": [5.198, 5.023, 5.114], "r²SCAN": [5.217, 5.034, 5.128], "PBEsol": [5.188, 5.022, 5.115], "LDA": [5.134, 4.982, 5.071]}, "share_of_Hf_and_Zr_with_eight_bonds_of_those_that_vacancies_allow": {"r²SCAN+rVV10": 0.33, "r²SCAN": 0.27, "PBEsol": 0.33, "LDA": 0.33}, "what_explains_them_in_r²SCAN+rVV10": {"angles_deg": [90.8, 92.1, 92.8], "volume_per_cation_site_A3": 33.32, "density_g_per_cm3": 10.023, "by_element": {"Si": {"coordination": 4.0, "bond_A": 1.666, "bader_charge_e": 3.31, "mean_born_charge_e": 3.8, "shift_against_O_pm_per_MV_per_cm": 0.38}, "Hf": {"coordination": 6.4, "bond_A": 2.122, "bader_charge_e": 2.74, "mean_born_charge_e": 5.18, "shift_against_O_pm_per_MV_per_cm": 1.1}, "O": {"coordination": 3.0, "bond_A": 2.064, "bader_charge_e": -1.39, "mean_born_charge_e": -2.55}}, "mean_stress_in_the_plane_GPa": 1.6, "anions'_mean_tetragonal_shift_along_a_b_c_A": [0.33, 0.0, 0.08], "effective_polar_frequency_per_cm": 262, "ions'_part_of_the_permittivity_33": {"linear": 25.3, "between fields of ±1 MV/cm": 25.4}}}, "monoclinic (P2₁/c)": {"not_found": "It relaxed to a structure nearer to the tetragonal phase. It ended 0.38 Å rms from the pure tetragonal phase, with 4 atoms over 0.7 Å from its sites, and 23% of the way to the polar phase."}}, "changes": {"from": "HfO2 with Si on 6.25% of the cation sites, as a (111) film at 0% biaxial strain", "the polar phase's static permittivity normal to the film": {"r²SCAN+rVV10": 1.6, "PBEsol": 1.5, "LDA": 1.3, "methods_agree_on_the_sign": "yes"}, "the polar phase's e33, in C/m²": {"r²SCAN+rVV10": -0.25, "PBEsol": -0.58, "LDA": -0.4, "methods_agree_on_the_sign": "yes"}, "the polar phase's d33 with its plane clamped, in pm/V": {"r²SCAN+rVV10": 2.47, "PBEsol": 2.75, "LDA": 0.84, "methods_agree_on_the_sign": "yes"}, "the tetragonal phase's static permittivity normal to the film, with its fourfold axis at about 55° to the film's normal": {"r²SCAN+rVV10": -73.8, "r²SCAN": -13.1, "PBEsol": -28.5, "LDA": -23.6, "methods_agree_on_the_sign": "yes", "note": "In at least one method the other case's tetragonal cell is far from its pure phase."}}, "r²SCAN+rVV10_structure_of_the_polar_phase": {"cell_A": [[10.63, -0.107, -0.177], [-0.121, 10.068, -0.177], [-0.121, -0.107, 10.057]], "fractional_positions": {"Si": "0.9704 0.0094 0.0017; 0.7773 0.5113 0.7416", "Hf": "0.9817 0.9861 0.4963; 0.0103 0.7688 0.7658; 0.0139 0.7565 0.2418; 0.9676 0.4906 0.9911; 0.9904 0.4929 0.5109; 0.0106 0.2304 0.7348; 0.0165 0.2555 0.2507; 0.7665 0.9891 0.7556; 0.7708 0.0024 0.2376; 0.7297 0.7430 0.9904; 0.7389 0.7559 0.4967; 0.7730 0.4926 0.2591; 0.7234 0.2660 0.9988; 0.7458 0.2670 0.5146; 0.4883 0.9883 0.0011; 0.4920 0.9861 0.4970; 0.5134 0.7474 0.7417; 0.5180 0.7487 0.2453; 0.4668 0.4852 0.0051; 0.4879 0.4924 0.5048; 0.5193 0.2476 0.7392; 0.5235 0.2598 0.2568; 0.2762 0.9985 0.7498; 0.2762 0.0000 0.2483; 0.2338 0.7582 0.0113; 0.2309 0.7615 0.5034; 0.2597 0.5103 0.7452; 0.2642 0.4891 0.2575; 0.2222 0.2507 0.0007; 0.2410 0.2583 0.5050", "O": "0.8472 0.8468 0.8690; 0.8885 0.8568 0.6218; 0.8554 0.8614 0.3643; 0.9200 0.8930 0.1164; 0.9192 0.5935 0.8167; 0.8138 0.5890 0.5893; 0.9308 0.6011 0.3464; 0.8261 0.6113 0.0972; 0.8031 0.4060 0.8772; 0.8943 0.3675 0.6402; 0.8698 0.3572 0.3810; 0.8837 0.3582 0.1230; 0.9353 0.0825 0.8490; 0.8432 0.1112 0.6046; 0.9337 0.0968 0.3330; 0.8258 0.0967 0.0635; 0.6042 0.8798 0.8707; 0.6436 0.8963 0.6199; 0.6108 0.8876 0.3712; 0.6515 0.8815 0.1194; 0.6812 0.6299 0.8131; 0.5726 0.6629 0.5682; 0.6804 0.6513 0.3253; 0.5680 0.6503 0.0689; 0.5647 0.3539 0.9013; 0.6583 0.4035 0.6563; 0.6208 0.3923 0.3945; 0.6361 0.3959 0.1382; 0.6835 0.1515 0.8262; 0.5863 0.1586 0.5697; 0.6925 0.1603 0.3312; 0.5792 0.1470 0.0905; 0.3485 0.8633 0.8798; 0.3922 0.8614 0.6283; 0.3593 0.8613 0.3792; 0.4020 0.8620 0.1277; 0.4262 0.5990 0.8317; 0.3274 0.6012 0.5787; 0.4347 0.5894 0.3304; 0.3174 0.5983 0.0923; 0.3144 0.3856 0.8898; 0.3941 0.3653 0.6357; 0.3668 0.3579 0.3831; 0.3849 0.3502 0.1326; 0.4365 0.0983 0.8340; 0.3367 0.1012 0.5826; 0.4405 0.0961 0.3304; 0.3207 0.0902 0.0724; 0.0803 0.8988 0.9191; 0.1375 0.8910 0.6466; 0.1051 0.8820 0.3922; 0.1633 0.8628 0.1596; 0.1681 0.6585 0.8372; 0.0783 0.6526 0.5933; 0.1782 0.6490 0.3355; 0.0671 0.6462 0.0764; 0.0632 0.3563 0.8877; 0.1406 0.3839 0.6351; 0.1151 0.3899 0.3845; 0.1356 0.3799 0.1320; 0.1809 0.1525 0.8190; 0.0844 0.1462 0.5674; 0.1855 0.1582 0.3243; 0.0649 0.1270 0.0791"}}, "notes_on_the_results": {"doubts": ["In r²SCAN+rVV10 and PBEsol the polar cell lies 26 to 27% of the way from the pure phase to the monoclinic phase, so its piezoelectric constants can be far from an undistorted one's.", "In every method the tetragonal cell has distorted with the cell's own period, and only 27 to 33% of the Hf and Zr that could have eight bonds keep them. That can halve its permittivity."]}, "run_times": ["one phase's search with PET-MAD, and its r²SCAN+rVV10 relaxations in our DFT code, 3 runs (96 atoms): 246 to 544 s each on 4 vCPUs (AMD EPYC).", "one phase's search with PET-MAD, and its r²SCAN+rVV10 relaxations in our DFT code, 3 runs (96 atoms): 341 to 500 s each on 8 vCPUs (AMD EPYC).", "one phase's r²SCAN+rVV10 relaxations in our DFT code as a clamped film, with starts and steps from PET-MAD, 3 runs (96 atoms): 273 to 679 s each on 8 vCPUs (AMD EPYC).", "r²SCAN+rVV10 relaxations and responses to fields and strains, for 2 phases, in our DFT code (96 atoms): 2,850 s on 16 vCPUs (AMD EPYC).", "the phases relaxed again in r²SCAN, in our DFT code, with steps from PET-MAD (96 atoms): 197 s on 8 vCPUs (AMD EPYC).", "r²SCAN relaxations and responses to fields and strains, for 1 phase, in our DFT code (96 atoms): 542 s on 16 vCPUs (AMD EPYC).", "the phases relaxed again in PBEsol, in our DFT code, with steps from PET-MAD (96 atoms): 149 s on 8 vCPUs (AMD EPYC).", "PBEsol relaxations and responses to fields and strains, for 2 phases, in our DFT code (96 atoms): 1,501 s on 16 vCPUs (AMD EPYC).", "the phases relaxed again in LDA, in our DFT code, with steps from PET-MAD (96 atoms): 280 s on 8 vCPUs (AMD EPYC).", "LDA relaxations and responses to fields and strains, for 2 phases, in our DFT code (96 atoms): 1,085 s on 16 vCPUs (AMD EPYC).", "HSE06 single points in our DFT code, with a search for lower electronic states (96 atoms): 23 s on one H200."]}